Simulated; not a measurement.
{"material": "amorphous Al₀.₈Zr₀.₂O₁.₃₇N₀.₁₅ on GaN", "family": "amorphous insulators on GaN and silicon carbide", "design": {"channel": "GaN", "host": "Al", "guest": "Zr", "share": 0.2, "nitrogen": 0.1}, "what": "one periodic stack of amorphous Al₀.₈Zr₀.₂O₁.₃₇N₀.₁₅ and GaN(0001), with two interfaces", "formula": "Al40Ga120Zr10H18N128O77", "method": "Quenched from the melt with the learned potential PET-MAD, and partly relaxed in r²SCAN with the channel's inner planes held. The barriers use this stack's line-up, HSE06 edges for the channel, and dielectric-dependent PBE0 edges for the vibrating glass. The channel is two mirrored halves, whose backs are capped with hydrogen and face each other across a gap.", "check_against_measurements": {"summary": "Barriers for holes were compared with 18 photoemission values from three groups, mostly of simple oxides on GaN. A change of insulator within one group's values was 0.63 eV off, against 1.03 eV for predicting no change, but among the metal oxides alone it was hardly better than predicting no change. Barriers for electrons failed the same check (1.6 eV off, no better than no change), and oxynitrides, the interface's own dipole and the other properties are unchecked.", "properties": {"barrier for holes": {"bar": "missed, with an error in a change of 0.63 eV, where 0.5 was allowed and predicting no change gives 1.03", "least_change_taken_as_resolved": "0.65 eV"}}, "failed": {"barrier for electrons": "an error in a change of 1.63 eV, against a bar of 0.50 and 1.60 for predicting no change"}}, "caveats": ["The hybrid's gaps of these glasses can miss those of real films by about 2 eV either way. Silica's is 9.9 eV against a measured 8.9 (Afanas'ev and Stesmans, 2000), and MgO's barriers on GaN are 2.3 eV for holes and 0.1 for electrons, against a measured 1.2 and 2.8 (Supardan and colleagues, 2019)."], "caution": "Some of these results are doubtful; see the notes after them.", "against_photoemission": "This very pair wasn't compared. In the check's Al₂O₃ on GaN, the insulator's conduction edge over the channel's valence edge is 0.13 eV above the median of 3 series of measurements (whose values span 0.8 eV), and the barrier for holes is within 0.1 eV of the median of 2 series of measurements (whose values span 0.8 eV). Nitrogen moves the valence edge, and this design may miss by another amount.", "quench_ps": 13.8, "barriers_ev": {"electrons": 2.162, "holes": 0.831}, "r2scan_gap_at_one_k_point_ev": 1.307, "largest_force_left_ev_angstrom": 0.07, "structure_from_learned_potential": {"lattice_angstrom": [[9.567, 5.524, 0.0], [-9.567, 5.524, 0.0], [0.0, 0.0, 45.805]], "sites_fractional": [["Ga", 0.0065, 0.5052, 0.6103], ["Ga", 0.1746, 0.8379, 0.6107], ["Ga", 0.0055, 0.0073, 0.6138], ["Ga", 0.1689, 0.3344, 0.6131], ["Ga", 0.3406, 0.6691, 0.6123], ["Ga", 0.3433, 0.1686, 0.6121], ["Ga", 0.5051, 0.499, 0.6094], ["Ga", 0.669, 0.8317, 0.61], ["Ga", 0.5038, 0.0054, 0.6142], ["Ga", 0.6763, 0.338, 0.6132], ["Ga", 0.8448, 0.6725, 0.6131], ["Ga", 0.8319, 0.1619, 0.6117], ["N", 0.1756, 0.67, 0.5979], ["N", 0.3409, 0.0045, 0.5972], ["N", 0.1743, 0.1708, 0.6], ["N", 0.3357, 0.4999, 0.5985], ["N", 0.5034, 0.8369, 0.5993], ["N", 0.5074, 0.3346, 0.5977], ["N", 0.6741, 0.6669, 0.5982], ["N", 0.837, 0.9981, 0.5979], ["N", 0.6699, 0.1692, 0.5984], ["N", 0.8402, 0.5051, 0.5979], ["N", 0.0072, 0.8419, 0.5991], ["N", 0.0009, 0.3317, 0.5992], ["Ga", 0.1681, 0.6674, 0.5553], ["Ga", 0.335, 0.0011, 0.5554], ["Ga", 0.1678, 0.167, 0.5564], ["Ga", 0.333, 0.4998, 0.5556], ["Ga", 0.4999, 0.8345, 0.5559], ["Ga", 0.5011, 0.3327, 0.5554], ["Ga", 0.6684, 0.6667, 0.5554], ["Ga", 0.8344, 0.0001, 0.5554], ["Ga", 0.6664, 0.1669, 0.5561], ["Ga", 0.8334, 0.5004, 0.5556], ["Ga", 0.0007, 0.8348, 0.5561], ["Ga", 0.9998, 0.3326, 0.5559], ["N", 0.0, 0.5, 0.5419], ["N", 0.1667, 0.8333, 0.5419], ["N", 0.0, 0.0, 0.5419], ["N", 0.1667, 0.3333, 0.5419], ["N", 0.3333, 0.6667, 0.5419], ["N", 0.3333, 0.1667, 0.5419], ["N", 0.5, 0.5, 0.5419], ["N", 0.6667, 0.8333, 0.5419], ["N", 0.5, 0.0, 0.5419], ["N", 0.6667, 0.3333, 0.5419], ["N", 0.8333, 0.6667, 0.5419], ["N", 0.8333, 0.1667, 0.5419], ["Ga", 0.0, 0.5, 0.4991], ["Ga", 0.1667, 0.8333, 0.4991], ["Ga", 0.0, 0.0, 0.4991], ["Ga", 0.1667, 0.3333, 0.4991], ["Ga", 0.3333, 0.6667, 0.4991], ["Ga", 0.3333, 0.1667, 0.4991], ["Ga", 0.5, 0.5, 0.4991], ["Ga", 0.6667, 0.8333, 0.4991], ["Ga", 0.5, 0.0, 0.4991], ["Ga", 0.6667, 0.3333, 0.4991], ["Ga", 0.8333, 0.6667, 0.4991], ["Ga", 0.8333, 0.1667, 0.4991], ["N", 0.1667, 0.6667, 0.4852], ["N", 0.3333, 1.0, 0.4852], ["N", 0.1667, 0.1667, 0.4852], ["N", 0.3333, 0.5, 0.4852], ["N", 0.5, 0.8333, 0.4852], ["N", 0.5, 0.3333, 0.4852], ["N", 0.6667, 0.6667, 0.4852], ["N", 0.8333, 1.0, 0.4852], ["N", 0.6667, 0.1667, 0.4852], ["N", 0.8333, 0.5, 0.4852], ["N", 0.0, 0.8333, 0.4852], ["N", 1.0, 0.3333, 0.4852], ["Ga", 0.1667, 0.6667, 0.4424], ["Ga", 0.3333, 1.0, 0.4424], ["Ga", 0.1667, 0.1667, 0.4424], ["Ga", 0.3333, 0.5, 0.4424], ["Ga", 0.5, 0.8333, 0.4424], ["Ga", 0.5, 0.3333, 0.4424], ["Ga", 0.6667, 0.6667, 0.4424], ["Ga", 0.8333, 1.0, 0.4424], ["Ga", 0.6667, 0.1667, 0.4424], ["Ga", 0.8333, 0.5, 0.4424], ["Ga", 0.0, 0.8333, 0.4424], ["Ga", 1.0, 0.3333, 0.4424], ["N", 0.0, 0.5, 0.4285], ["N", 0.1667, 0.8333, 0.4285], ["N", 0.0, 0.0, 0.4285], ["N", 0.1667, 0.3333, 0.4285], ["N", 0.3333, 0.6667, 0.4285], ["N", 0.3333, 0.1667, 0.4285], ["N", 0.5, 0.5, 0.4285], ["N", 0.6667, 0.8333, 0.4285], ["N", 0.5, 0.0, 0.4285], ["N", 0.6667, 0.3333, 0.4285], ["N", 0.8333, 0.6667, 0.4285], ["N", 0.8333, 0.1667, 0.4285], ["Ga", 0.0, 0.5, 0.3857], ["Ga", 0.1667, 0.8333, 0.3857], ["Ga", 0.0, 0.0, 0.3857], ["Ga", 0.1667, 0.3333, 0.3857], ["Ga", 0.3333, 0.6667, 0.3857], ["Ga", 0.3333, 0.1667, 0.3857], ["Ga", 0.5, 0.5, 0.3857], ["Ga", 0.6667, 0.8333, 0.3857], ["Ga", 0.5, 0.0, 0.3857], ["Ga", 0.6667, 0.3333, 0.3857], ["Ga", 0.8333, 0.6667, 0.3857], ["Ga", 0.8333, 0.1667, 0.3857], ["N", 0.1667, 0.6667, 0.3718], ["N", 0.3333, 1.0, 0.3718], ["N", 0.1667, 0.1667, 0.3718], ["N", 0.3333, 0.5, 0.3718], ["N", 0.5, 0.8333, 0.3718], ["N", 0.5, 0.3333, 0.3718], ["N", 0.6667, 0.6667, 0.3718], ["N", 0.8333, 1.0, 0.3718], ["N", 0.6667, 0.1667, 0.3718], ["N", 0.8333, 0.5, 0.3718], ["N", 0.0, 0.8333, 0.3718], ["N", 1.0, 0.3333, 0.3718], ["H", 0.3333, 1.0, 0.3495], ["H", 0.1667, 0.1667, 0.3495], ["H", 0.3333, 0.5, 0.3495], ["H", 0.5, 0.8333, 0.3495], ["H", 0.6667, 0.6667, 0.3495], ["H", 0.6667, 0.1667, 0.3495], ["H", 0.8333, 0.5, 0.3495], ["H", 0.0, 0.8333, 0.3495], ["H", 1.0, 0.3333, 0.3495], ["Ga", 0.9957, 0.5009, 0.9985], ["Ga", 0.1699, 0.8356, 0.9985], ["Ga", 0.996, 0.9967, 0.0034], ["Ga", 0.16, 0.3289, 0.9992], ["Ga", 0.3396, 0.6662, 0.9987], ["Ga", 0.331, 0.1654, 0.003], ["Ga", 0.5003, 0.4945, 0.0011], ["Ga", 0.6654, 0.8346, 0.0016], ["Ga", 0.4995, 0.9978, 0.0016], ["Ga", 0.6603, 0.3273, 0.0001], ["Ga", 0.8328, 0.6657, 0.9981], ["Ga", 0.8282, 0.1658, 0.9995], ["N", 0.1689, 0.6656, 0.0116], ["N", 0.3331, 0.9993, 0.0146], ["N", 0.1623, 0.1654, 0.015], ["N", 0.3299, 0.4946, 0.0128], ["N", 0.4985, 0.8305, 0.0153], ["N", 0.4979, 0.3303, 0.0159], ["N", 0.6666, 0.6659, 0.0134], ["N", 0.8314, 0.002, 0.0149], ["N", 0.665, 0.1653, 0.0151], ["N", 0.8283, 0.4986, 0.0128], ["N", 0.9999, 0.8295, 0.0138], ["N", 0.9971, 0.3345, 0.0131], ["Ga", 0.1673, 0.6664, 0.0555], ["Ga", 0.3333, 0.9994, 0.057], ["Ga", 0.1664, 0.1673, 0.0573], ["Ga", 0.3327, 0.4993, 0.0561], ["Ga", 0.4996, 0.8328, 0.0572], ["Ga", 0.5004, 0.3331, 0.0576], ["Ga", 0.6673, 0.6666, 0.0564], ["Ga", 0.8328, 0.0009, 0.0573], ["Ga", 0.6668, 0.1667, 0.057], ["Ga", 0.8326, 0.4999, 0.056], ["Ga", 0.0002, 0.8319, 0.0566], ["Ga", 0.9995, 0.3336, 0.0561], ["N", 0.0, 0.5, 0.0707], ["N", 0.1667, 0.8333, 0.0707], ["N", 0.0, 0.0, 0.0707], ["N", 0.1667, 0.3333, 0.0707], ["N", 0.3333, 0.6667, 0.0707], ["N", 0.3333, 0.1667, 0.0707], ["N", 0.5, 0.5, 0.0707], ["N", 0.6667, 0.8333, 0.0707], ["N", 0.5, 0.0, 0.0707], ["N", 0.6667, 0.3333, 0.0707], ["N", 0.8333, 0.6667, 0.0707], ["N", 0.8333, 0.1667, 0.0707], ["Ga", 0.0, 0.5, 0.1134], ["Ga", 0.1667, 0.8333, 0.1134], ["Ga", 0.0, 0.0, 0.1134], ["Ga", 0.1667, 0.3333, 0.1134], ["Ga", 0.3333, 0.6667, 0.1134], ["Ga", 0.3333, 0.1667, 0.1134], ["Ga", 0.5, 0.5, 0.1134], ["Ga", 0.6667, 0.8333, 0.1134], ["Ga", 0.5, 0.0, 0.1134], ["Ga", 0.6667, 0.3333, 0.1134], ["Ga", 0.8333, 0.6667, 0.1134], ["Ga", 0.8333, 0.1667, 0.1134], ["N", 0.1667, 0.6667, 0.1274], ["N", 0.3333, 1.0, 0.1274], ["N", 0.1667, 0.1667, 0.1274], ["N", 0.3333, 0.5, 0.1274], ["N", 0.5, 0.8333, 0.1274], ["N", 0.5, 0.3333, 0.1274], ["N", 0.6667, 0.6667, 0.1274], ["N", 0.8333, 1.0, 0.1274], ["N", 0.6667, 0.1667, 0.1274], ["N", 0.8333, 0.5, 0.1274], ["N", 0.0, 0.8333, 0.1274], ["N", 1.0, 0.3333, 0.1274], ["Ga", 0.1667, 0.6667, 0.1701], ["Ga", 0.3333, 1.0, 0.1701], ["Ga", 0.1667, 0.1667, 0.1701], ["Ga", 0.3333, 0.5, 0.1701], ["Ga", 0.5, 0.8333, 0.1701], ["Ga", 0.5, 0.3333, 0.1701], ["Ga", 0.6667, 0.6667, 0.1701], ["Ga", 0.8333, 1.0, 0.1701], ["Ga", 0.6667, 0.1667, 0.1701], ["Ga", 0.8333, 0.5, 0.1701], ["Ga", 0.0, 0.8333, 0.1701], ["Ga", 1.0, 0.3333, 0.1701], ["N", 0.0, 0.5, 0.1841], ["N", 0.1667, 0.8333, 0.1841], ["N", 0.0, 0.0, 0.1841], ["N", 0.1667, 0.3333, 0.1841], ["N", 0.3333, 0.6667, 0.1841], ["N", 0.3333, 0.1667, 0.1841], ["N", 0.5, 0.5, 0.1841], ["N", 0.6667, 0.8333, 0.1841], ["N", 0.5, 0.0, 0.1841], ["N", 0.6667, 0.3333, 0.1841], ["N", 0.8333, 0.6667, 0.1841], ["N", 0.8333, 0.1667, 0.1841], ["Ga", 0.0, 0.5, 0.2268], ["Ga", 0.1667, 0.8333, 0.2268], ["Ga", 0.0, 0.0, 0.2268], ["Ga", 0.1667, 0.3333, 0.2268], ["Ga", 0.3333, 0.6667, 0.2268], ["Ga", 0.3333, 0.1667, 0.2268], ["Ga", 0.5, 0.5, 0.2268], ["Ga", 0.6667, 0.8333, 0.2268], ["Ga", 0.5, 0.0, 0.2268], ["Ga", 0.6667, 0.3333, 0.2268], ["Ga", 0.8333, 0.6667, 0.2268], ["Ga", 0.8333, 0.1667, 0.2268], ["N", 0.1667, 0.6667, 0.2408], ["N", 0.3333, 1.0, 0.2408], ["N", 0.1667, 0.1667, 0.2408], ["N", 0.3333, 0.5, 0.2408], ["N", 0.5, 0.8333, 0.2408], ["N", 0.5, 0.3333, 0.2408], ["N", 0.6667, 0.6667, 0.2408], ["N", 0.8333, 1.0, 0.2408], ["N", 0.6667, 0.1667, 0.2408], ["N", 0.8333, 0.5, 0.2408], ["N", 0.0, 0.8333, 0.2408], ["N", 1.0, 0.3333, 0.2408], ["H", 0.3333, 1.0, 0.263], ["H", 0.1667, 0.1667, 0.263], ["H", 0.3333, 0.5, 0.263], ["H", 0.5, 0.8333, 0.263], ["H", 0.6667, 0.6667, 0.263], ["H", 0.6667, 0.1667, 0.263], ["H", 0.8333, 0.5, 0.263], ["H", 0.0, 0.8333, 0.263], ["H", 1.0, 0.3333, 0.263], ["O", 0.6666, 0.6103, 0.7504], ["O", 0.4117, 0.9994, 0.763], ["O", 0.6651, 0.2387, 0.7984], ["O", 0.3334, 0.4365, 0.8552], ["O", 0.13, 0.5029, 0.805], ["N", 0.1279, 0.9271, 0.762], ["Al", 0.7013, 0.8374, 0.8848], ["O", 0.2853, 0.6645, 0.8549], ["O", 0.4284, 0.6124, 0.8059], ["O", 0.7701, 0.2936, 0.9156], ["O", 0.5757, 0.8716, 0.867], ["Al", 0.584, 0.3209, 0.8189], ["O", 0.5292, 0.3775, 0.7038], ["O", 0.383, 0.4458, 0.7438], ["O", 0.568, 0.6354, 0.7021], ["O", 0.6352, 0.0103, 0.7709], ["O", 0.8254, 0.2882, 0.741], ["O", 0.5713, 0.73, 0.9128], ["O", 0.506, 0.4616, 0.9615], ["Al", 0.7281, 0.3317, 0.8789], ["O", 0.5174, 0.1086, 0.7064], ["Al", 0.2257, 0.5897, 0.7374], ["O", 0.2223, 0.1343, 0.8554], ["O", 0.1487, 0.515, 0.7031], ["N", 0.2282, 0.3221, 0.7997], ["O", 0.0098, 0.0145, 0.811], ["O", 0.831, 0.5941, 0.7015], ["O", 0.193, 0.8617, 0.9592], ["O", 0.9742, 0.4983, 0.9581], ["Zr", 0.2707, 0.9605, 0.9229], ["Al", 0.9299, 0.7748, 0.6865], ["O", 0.8816, 0.5129, 0.7825], ["Al", 0.9764, 0.9119, 0.7779], ["O", 0.8457, 0.6953, 0.957], ["Al", 0.5196, 0.0568, 0.795], ["Al", 0.2832, 0.8176, 0.8391], ["O", 0.3532, 0.7962, 0.9121], ["Al", 0.9763, 0.346, 0.7192], ["O", 0.7301, 0.507, 0.8273], ["O", 0.1271, 0.2936, 0.9583], ["Al", 0.8626, 0.4974, 0.67], ["Al", 0.5118, 0.6223, 0.7396], ["O", 0.4073, 0.3616, 0.913], ["O", 0.1429, 0.675, 0.754], ["Al", 0.2982, 0.0585, 0.7758], ["O", 0.0103, 0.2335, 0.9015], ["Al", 0.7849, 0.9586, 0.6696], ["N", 0.6981, 0.9974, 0.7045], ["Al", 0.6329, 0.1479, 0.9393], ["O", 0.307, 0.1741, 0.9628], ["Al", 0.4675, 0.287, 0.9421], ["O", 0.9086, 0.2296, 0.7906], ["Al", 0.1626, 0.8286, 0.7351], ["O", 0.3487, 0.2141, 0.7558], ["Zr", 0.5441, 0.7855, 0.8268], ["O", 0.8854, 0.677, 0.6525], ["Al", 0.5139, 0.6462, 0.6665], ["O", 0.9886, 0.9966, 0.9623], ["O", 0.5557, 0.4234, 0.7908], ["O", 0.4667, 0.1382, 0.9217], ["O", 0.8833, 0.99, 0.7582], ["O", 0.6164, 0.0014, 0.9147], ["Al", 0.6666, 0.5477, 0.7148], ["O", 0.3784, 0.1862, 0.6525], ["Al", 0.3801, 0.1176, 0.8508], ["O", 0.8749, 0.3564, 0.6886], ["Al", 0.072, 0.6218, 0.7914], ["Al", 0.7993, 0.0476, 0.7839], ["O", 0.2644, 0.4944, 0.9076], ["O", 0.5027, 0.0227, 0.6545], ["O", 0.8428, 0.8578, 0.9094], ["Al", 0.8174, 0.325, 0.7772], ["Zr", 0.439, 0.5505, 0.931], ["O", 0.6891, 0.8537, 0.9611], ["Al", 0.8538, 0.8697, 0.8299], ["O", 0.5583, 0.2653, 0.8577], ["O", 0.7856, 0.1034, 0.6503], ["O", 0.1083, 0.4118, 0.7497], ["O", 0.3481, 0.6331, 0.6544], ["Al", 0.8608, 0.0161, 0.7213], ["O", 0.6551, 0.8042, 0.6512], ["Al", 0.0997, 0.19, 0.6778], ["Zr", 0.3212, 0.9913, 0.6792], ["Al", 0.3833, 0.3607, 0.7786], ["O", 0.6109, 0.2831, 0.9616], ["O", 0.214, 0.8655, 0.6491], ["O", 0.8107, 0.1846, 0.9596], ["Zr", 0.2294, 0.3044, 0.8856], ["O", 0.9389, 0.7949, 0.8519], ["Zr", 0.5144, 0.9488, 0.7319], ["Al", 0.2735, 0.4963, 0.8256], ["O", 0.1446, 0.7583, 0.8155], ["Al", 0.1421, 0.1434, 0.9479], ["O", 0.2387, 0.1962, 0.697], ["O", 0.8585, 0.8844, 0.6968], ["Al", 0.4814, 0.9306, 0.8875], ["N", 0.6872, 0.3572, 0.6546], ["O", 0.0963, 0.8524, 0.701], ["O", 0.3163, 0.8598, 0.7133], ["Al", 0.2363, 0.6295, 0.8934], ["O", 0.0579, 0.5404, 0.9048], ["N", 0.1717, 0.0885, 0.9122], ["Al", 0.9111, 0.1782, 0.8672], ["O", 0.1511, 0.3443, 0.6549], ["O", 0.7378, 0.9214, 0.8119], ["O", 0.408, 0.6791, 0.9603], ["Al", 0.7851, 0.6221, 0.857], ["Al", 0.7415, 0.5719, 0.7894], ["O", 0.0698, 0.2499, 0.8483], ["O", 0.8013, 0.2425, 0.861], ["Al", 0.1435, 0.1759, 0.8254], ["Al", 0.1684, 0.511, 0.6661], ["O", 0.6895, 0.725, 0.8531], ["Zr", 0.931, 0.6099, 0.921], ["O", 0.4492, 0.897, 0.8174], ["N", 0.4008, 0.1321, 0.8108], ["O", 0.0664, 0.8041, 0.9051], ["Al", 0.3624, 0.2965, 0.7226], ["O", 0.9892, 0.0419, 0.6539], ["O", 0.0311, 0.532, 0.6505], ["O", 0.4153, 0.7093, 0.7401], ["O", 0.518, 0.9842, 0.9623], ["O", 0.5078, 0.4947, 0.6507], ["Al", 0.5219, 0.3482, 0.6648], ["Al", 0.5354, 0.8512, 0.9411], ["Zr", 0.0241, 0.944, 0.8846], ["Zr", 0.688, 0.1694, 0.6809], ["N", 0.344, 0.9553, 0.8694], ["O", 0.84, 0.7582, 0.7959], ["O", 0.9871, 0.1875, 0.7067], ["Al", 0.0895, 0.3484, 0.7851], ["Al", 0.8364, 0.8477, 0.9474], ["O", 0.8651, 0.9913, 0.8645], ["Zr", 0.9602, 0.3334, 0.9327], ["N", 0.7903, 0.5239, 0.8885]]}, "structure_after_r2scan": {"lattice_angstrom": [[9.567, 5.524, 0.0], [-9.567, 5.524, 0.0], [0.0, 0.0, 45.805]], "sites_fractional": [["Ga", 0.0035, 0.5045, 0.6107], ["Ga", 0.1722, 0.8385, 0.6112], ["Ga", 0.0031, 0.0065, 0.6141], ["Ga", 0.1667, 0.3335, 0.6135], ["Ga", 0.3376, 0.6684, 0.6125], ["Ga", 0.3408, 0.1681, 0.6122], ["Ga", 0.5026, 0.4985, 0.6096], ["Ga", 0.6665, 0.8311, 0.6103], ["Ga", 0.5009, 0.0051, 0.6148], ["Ga", 0.6735, 0.3374, 0.6135], ["Ga", 0.8424, 0.6719, 0.6132], ["Ga", 0.8292, 0.1606, 0.6123], ["N", 0.1733, 0.6701, 0.5982], ["N", 0.339, 0.0042, 0.5973], ["N", 0.1719, 0.1704, 0.5999], ["N", 0.3333, 0.4995, 0.5985], ["N", 0.5007, 0.8363, 0.5994], ["N", 0.5052, 0.3346, 0.5976], ["N", 0.6717, 0.6665, 0.5982], ["N", 0.8345, 0.9974, 0.598], ["N", 0.6677, 0.1684, 0.5986], ["N", 0.8382, 0.5048, 0.598], ["N", 0.0046, 0.8412, 0.5989], ["N", 0.9989, 0.3311, 0.5994], ["Ga", 0.168, 0.6676, 0.5556], ["Ga", 0.3349, 0.001, 0.5556], ["Ga", 0.1675, 0.167, 0.5565], ["Ga", 0.3326, 0.4996, 0.5557], ["Ga", 0.4995, 0.8346, 0.5562], ["Ga", 0.5009, 0.3327, 0.5556], ["Ga", 0.6683, 0.6667, 0.5556], ["Ga", 0.8341, 1.0, 0.5557], ["Ga", 0.6661, 0.1668, 0.5563], ["Ga", 0.8332, 0.5003, 0.5558], ["Ga", 0.0004, 0.8348, 0.5563], ["Ga", 0.9995, 0.3325, 0.5562], ["N", 0.0, 0.5, 0.5419], ["N", 0.1667, 0.8333, 0.5419], ["N", 0.0, 0.0, 0.5419], ["N", 0.1667, 0.3333, 0.5419], ["N", 0.3333, 0.6667, 0.5419], ["N", 0.3333, 0.1667, 0.5419], ["N", 0.5, 0.5, 0.5419], ["N", 0.6667, 0.8333, 0.5419], ["N", 0.5, 0.0, 0.5419], ["N", 0.6667, 0.3333, 0.5419], ["N", 0.8333, 0.6667, 0.5419], ["N", 0.8333, 0.1667, 0.5419], ["Ga", 0.0, 0.5, 0.4991], ["Ga", 0.1667, 0.8333, 0.4991], ["Ga", 0.0, 0.0, 0.4991], ["Ga", 0.1667, 0.3333, 0.4991], ["Ga", 0.3333, 0.6667, 0.4991], ["Ga", 0.3333, 0.1667, 0.4991], ["Ga", 0.5, 0.5, 0.4991], ["Ga", 0.6667, 0.8333, 0.4991], ["Ga", 0.5, 0.0, 0.4991], ["Ga", 0.6667, 0.3333, 0.4991], ["Ga", 0.8333, 0.6667, 0.4991], ["Ga", 0.8333, 0.1667, 0.4991], ["N", 0.1667, 0.6667, 0.4852], ["N", 0.3333, 1.0, 0.4852], ["N", 0.1667, 0.1667, 0.4852], ["N", 0.3333, 0.5, 0.4852], ["N", 0.5, 0.8333, 0.4852], ["N", 0.5, 0.3333, 0.4852], ["N", 0.6667, 0.6667, 0.4852], ["N", 0.8333, 1.0, 0.4852], ["N", 0.6667, 0.1667, 0.4852], ["N", 0.8333, 0.5, 0.4852], ["N", 0.0, 0.8333, 0.4852], ["N", 1.0, 0.3333, 0.4852], ["Ga", 0.1667, 0.6667, 0.4424], ["Ga", 0.3333, 1.0, 0.4424], ["Ga", 0.1667, 0.1667, 0.4424], ["Ga", 0.3333, 0.5, 0.4424], ["Ga", 0.5, 0.8333, 0.4424], ["Ga", 0.5, 0.3333, 0.4424], ["Ga", 0.6667, 0.6667, 0.4424], ["Ga", 0.8333, 1.0, 0.4424], ["Ga", 0.6667, 0.1667, 0.4424], ["Ga", 0.8333, 0.5, 0.4424], ["Ga", 0.0, 0.8333, 0.4424], ["Ga", 1.0, 0.3333, 0.4424], ["N", 0.0, 0.5, 0.4285], ["N", 0.1667, 0.8333, 0.4285], ["N", 0.0, 0.0, 0.4285], ["N", 0.1667, 0.3333, 0.4285], ["N", 0.3333, 0.6667, 0.4285], ["N", 0.3333, 0.1667, 0.4285], ["N", 0.5, 0.5, 0.4285], ["N", 0.6667, 0.8333, 0.4285], ["N", 0.5, 0.0, 0.4285], ["N", 0.6667, 0.3333, 0.4285], ["N", 0.8333, 0.6667, 0.4285], ["N", 0.8333, 0.1667, 0.4285], ["Ga", 0.0, 0.5, 0.3857], ["Ga", 0.1667, 0.8333, 0.3857], ["Ga", 0.0, 0.0, 0.3857], ["Ga", 0.1667, 0.3333, 0.3857], ["Ga", 0.3333, 0.6667, 0.3857], ["Ga", 0.3333, 0.1667, 0.3857], ["Ga", 0.5, 0.5, 0.3857], ["Ga", 0.6667, 0.8333, 0.3857], ["Ga", 0.5, 0.0, 0.3857], ["Ga", 0.6667, 0.3333, 0.3857], ["Ga", 0.8333, 0.6667, 0.3857], ["Ga", 0.8333, 0.1667, 0.3857], ["N", 0.1667, 0.6667, 0.3718], ["N", 0.3333, 1.0, 0.3718], ["N", 0.1667, 0.1667, 0.3718], ["N", 0.3333, 0.5, 0.3718], ["N", 0.5, 0.8333, 0.3718], ["N", 0.5, 0.3333, 0.3718], ["N", 0.6667, 0.6667, 0.3718], ["N", 0.8333, 1.0, 0.3718], ["N", 0.6667, 0.1667, 0.3718], ["N", 0.8333, 0.5, 0.3718], ["N", 0.0, 0.8333, 0.3718], ["N", 1.0, 0.3333, 0.3718], ["H", 0.3333, 1.0, 0.3495], ["H", 0.1667, 0.1667, 0.3495], ["H", 0.3333, 0.5, 0.3495], ["H", 0.5, 0.8333, 0.3495], ["H", 0.6667, 0.6667, 0.3495], ["H", 0.6667, 0.1667, 0.3495], ["H", 0.8333, 0.5, 0.3495], ["H", 0.0, 0.8333, 0.3495], ["H", 1.0, 0.3333, 0.3495], ["Ga", 0.9947, 0.5008, 0.9983], ["Ga", 0.1687, 0.8356, 0.9982], ["Ga", 0.9945, 0.9959, 0.0035], ["Ga", 0.1582, 0.328, 0.999], ["Ga", 0.3384, 0.6659, 0.9987], ["Ga", 0.3294, 0.1653, 0.0028], ["Ga", 0.4991, 0.4941, 0.0007], ["Ga", 0.6641, 0.8341, 0.0017], ["Ga", 0.4986, 0.9974, 0.0017], ["Ga", 0.6582, 0.3263, 0.9999], ["Ga", 0.8317, 0.6652, 0.9981], ["Ga", 0.8268, 0.1657, 0.9993], ["N", 0.1679, 0.6658, 0.0116], ["N", 0.3322, 0.9993, 0.0145], ["N", 0.1608, 0.1649, 0.0151], ["N", 0.3287, 0.4941, 0.0127], ["N", 0.4976, 0.8299, 0.0154], ["N", 0.4966, 0.3301, 0.0158], ["N", 0.6655, 0.6653, 0.0134], ["N", 0.8303, 0.002, 0.0149], ["N", 0.664, 0.1653, 0.0152], ["N", 0.827, 0.4978, 0.0127], ["N", 0.9989, 0.829, 0.0139], ["N", 0.9959, 0.3344, 0.013], ["Ga", 0.1672, 0.6666, 0.0553], ["Ga", 0.3332, 0.9995, 0.0568], ["Ga", 0.1661, 0.1673, 0.0573], ["Ga", 0.3324, 0.4991, 0.0559], ["Ga", 0.4995, 0.8327, 0.0572], ["Ga", 0.5003, 0.3331, 0.0574], ["Ga", 0.6671, 0.6664, 0.0563], ["Ga", 0.8326, 0.001, 0.0571], ["Ga", 0.6667, 0.1668, 0.0569], ["Ga", 0.8323, 0.4998, 0.0558], ["Ga", 0.0001, 0.8318, 0.0565], ["Ga", 0.9994, 0.3336, 0.0559], ["N", 0.0, 0.5, 0.0707], ["N", 0.1667, 0.8333, 0.0707], ["N", 0.0, 0.0, 0.0707], ["N", 0.1667, 0.3333, 0.0707], ["N", 0.3333, 0.6667, 0.0707], ["N", 0.3333, 0.1667, 0.0707], ["N", 0.5, 0.5, 0.0707], ["N", 0.6667, 0.8333, 0.0707], ["N", 0.5, 0.0, 0.0707], ["N", 0.6667, 0.3333, 0.0707], ["N", 0.8333, 0.6667, 0.0707], ["N", 0.8333, 0.1667, 0.0707], ["Ga", 0.0, 0.5, 0.1134], ["Ga", 0.1667, 0.8333, 0.1134], ["Ga", 0.0, 0.0, 0.1134], ["Ga", 0.1667, 0.3333, 0.1134], ["Ga", 0.3333, 0.6667, 0.1134], ["Ga", 0.3333, 0.1667, 0.1134], ["Ga", 0.5, 0.5, 0.1134], ["Ga", 0.6667, 0.8333, 0.1134], ["Ga", 0.5, 0.0, 0.1134], ["Ga", 0.6667, 0.3333, 0.1134], ["Ga", 0.8333, 0.6667, 0.1134], ["Ga", 0.8333, 0.1667, 0.1134], ["N", 0.1667, 0.6667, 0.1274], ["N", 0.3333, 1.0, 0.1274], ["N", 0.1667, 0.1667, 0.1274], ["N", 0.3333, 0.5, 0.1274], ["N", 0.5, 0.8333, 0.1274], ["N", 0.5, 0.3333, 0.1274], ["N", 0.6667, 0.6667, 0.1274], ["N", 0.8333, 1.0, 0.1274], ["N", 0.6667, 0.1667, 0.1274], ["N", 0.8333, 0.5, 0.1274], ["N", 0.0, 0.8333, 0.1274], ["N", 1.0, 0.3333, 0.1274], ["Ga", 0.1667, 0.6667, 0.1701], ["Ga", 0.3333, 1.0, 0.1701], ["Ga", 0.1667, 0.1667, 0.1701], ["Ga", 0.3333, 0.5, 0.1701], ["Ga", 0.5, 0.8333, 0.1701], ["Ga", 0.5, 0.3333, 0.1701], ["Ga", 0.6667, 0.6667, 0.1701], ["Ga", 0.8333, 1.0, 0.1701], ["Ga", 0.6667, 0.1667, 0.1701], ["Ga", 0.8333, 0.5, 0.1701], ["Ga", 0.0, 0.8333, 0.1701], ["Ga", 1.0, 0.3333, 0.1701], ["N", 0.0, 0.5, 0.1841], ["N", 0.1667, 0.8333, 0.1841], ["N", 0.0, 0.0, 0.1841], ["N", 0.1667, 0.3333, 0.1841], ["N", 0.3333, 0.6667, 0.1841], ["N", 0.3333, 0.1667, 0.1841], ["N", 0.5, 0.5, 0.1841], ["N", 0.6667, 0.8333, 0.1841], ["N", 0.5, 0.0, 0.1841], ["N", 0.6667, 0.3333, 0.1841], ["N", 0.8333, 0.6667, 0.1841], ["N", 0.8333, 0.1667, 0.1841], ["Ga", 0.0, 0.5, 0.2268], ["Ga", 0.1667, 0.8333, 0.2268], ["Ga", 0.0, 0.0, 0.2268], ["Ga", 0.1667, 0.3333, 0.2268], ["Ga", 0.3333, 0.6667, 0.2268], ["Ga", 0.3333, 0.1667, 0.2268], ["Ga", 0.5, 0.5, 0.2268], ["Ga", 0.6667, 0.8333, 0.2268], ["Ga", 0.5, 0.0, 0.2268], ["Ga", 0.6667, 0.3333, 0.2268], ["Ga", 0.8333, 0.6667, 0.2268], ["Ga", 0.8333, 0.1667, 0.2268], ["N", 0.1667, 0.6667, 0.2408], ["N", 0.3333, 1.0, 0.2408], ["N", 0.1667, 0.1667, 0.2408], ["N", 0.3333, 0.5, 0.2408], ["N", 0.5, 0.8333, 0.2408], ["N", 0.5, 0.3333, 0.2408], ["N", 0.6667, 0.6667, 0.2408], ["N", 0.8333, 1.0, 0.2408], ["N", 0.6667, 0.1667, 0.2408], ["N", 0.8333, 0.5, 0.2408], ["N", 0.0, 0.8333, 0.2408], ["N", 1.0, 0.3333, 0.2408], ["H", 0.3333, 1.0, 0.263], ["H", 0.1667, 0.1667, 0.263], ["H", 0.3333, 0.5, 0.263], ["H", 0.5, 0.8333, 0.263], ["H", 0.6667, 0.6667, 0.263], ["H", 0.6667, 0.1667, 0.263], ["H", 0.8333, 0.5, 0.263], ["H", 0.0, 0.8333, 0.263], ["H", 1.0, 0.3333, 0.263], ["O", 0.6572, 0.6097, 0.7505], ["O", 0.4023, 0.9962, 0.7632], ["O", 0.6557, 0.2351, 0.7984], ["O", 0.3266, 0.435, 0.8551], ["O", 0.1207, 0.499, 0.8051], ["N", 0.12, 0.9256, 0.7619], ["Al", 0.6948, 0.8369, 0.8847], ["O", 0.2778, 0.6612, 0.8549], ["O", 0.4189, 0.6101, 0.8055], ["O", 0.764, 0.2902, 0.9156], ["O", 0.5671, 0.8684, 0.8669], ["Al", 0.575, 0.3173, 0.819], ["O", 0.5223, 0.3769, 0.7038], ["O", 0.374, 0.4424, 0.7437], ["O", 0.5582, 0.6336, 0.7024], ["O", 0.6265, 0.0072, 0.771], ["O", 0.8179, 0.281, 0.7415], ["O", 0.5663, 0.7297, 0.9129], ["O", 0.5015, 0.46, 0.9612], ["Al", 0.7205, 0.3291, 0.8789], ["O", 0.5111, 0.1088, 0.7067], ["Al", 0.2168, 0.586, 0.7379], ["O", 0.2139, 0.1306, 0.8555], ["O", 0.143, 0.5117, 0.7034], ["N", 0.2201, 0.3187, 0.7998], ["O", 0.0011, 0.0109, 0.8111], ["O", 0.8219, 0.5928, 0.7016], ["O", 0.1892, 0.8621, 0.9591], ["O", 0.9725, 0.4975, 0.9581], ["Zr", 0.263, 0.9567, 0.922], ["Al", 0.9219, 0.7734, 0.6866], ["O", 0.8731, 0.5091, 0.7825], ["Al", 0.968, 0.9089, 0.778], ["O", 0.843, 0.6939, 0.9571], ["Al", 0.5107, 0.0538, 0.7952], ["Al", 0.2763, 0.8148, 0.8391], ["O", 0.3439, 0.792, 0.912], ["Al", 0.9692, 0.343, 0.7197], ["O", 0.7221, 0.5034, 0.8276], ["O", 0.1213, 0.2907, 0.9582], ["Al", 0.8562, 0.4961, 0.6705], ["Al", 0.5022, 0.6197, 0.7401], ["O", 0.4003, 0.3584, 0.9129], ["O", 0.1339, 0.6715, 0.7541], ["Al", 0.2893, 0.0558, 0.776], ["O", 0.0041, 0.2314, 0.9013], ["Al", 0.7733, 0.9555, 0.6703], ["N", 0.6901, 0.9957, 0.7046], ["Al", 0.6283, 0.1451, 0.9393], ["O", 0.3028, 0.1751, 0.963], ["Al", 0.4622, 0.284, 0.9418], ["O", 0.8996, 0.2258, 0.7911], ["Al", 0.1538, 0.8259, 0.7354], ["O", 0.3426, 0.2119, 0.7558], ["Zr", 0.5357, 0.7818, 0.8268], ["O", 0.8801, 0.6756, 0.6526], ["Al", 0.507, 0.6445, 0.6667], ["O", 0.9851, 0.994, 0.9625], ["O", 0.5478, 0.4211, 0.7909], ["O", 0.4602, 0.1336, 0.9219], ["O", 0.8747, 0.9877, 0.7583], ["O", 0.6097, 0.9976, 0.9146], ["Al", 0.6581, 0.5479, 0.715], ["O", 0.375, 0.1882, 0.6523], ["Al", 0.3722, 0.114, 0.851], ["O", 0.8675, 0.3566, 0.6896], ["Al", 0.0633, 0.6187, 0.7916], ["Al", 0.7903, 0.0441, 0.7841], ["O", 0.2581, 0.4923, 0.9078], ["O", 0.4957, 0.0224, 0.6548], ["O", 0.8366, 0.8576, 0.9093], ["Al", 0.8087, 0.3208, 0.7775], ["Zr", 0.4341, 0.5482, 0.9306], ["O", 0.6871, 0.852, 0.9613], ["Al", 0.8449, 0.8655, 0.8298], ["O", 0.5506, 0.2617, 0.8578], ["O", 0.7799, 0.1017, 0.6506], ["O", 0.099, 0.4087, 0.7501], ["O", 0.3419, 0.6311, 0.6544], ["Al", 0.8537, 0.0154, 0.7216], ["O", 0.6476, 0.8015, 0.6512], ["Al", 0.0945, 0.1861, 0.678], ["Zr", 0.3121, 0.9936, 0.6801], ["Al", 0.3756, 0.3579, 0.7787], ["O", 0.6054, 0.2798, 0.9616], ["O", 0.2041, 0.8722, 0.6495], ["O", 0.8074, 0.1838, 0.9596], ["Zr", 0.2223, 0.3026, 0.8854], ["O", 0.9287, 0.7904, 0.8521], ["Zr", 0.5056, 0.9467, 0.7324], ["Al", 0.2655, 0.4934, 0.8256], ["O", 0.1373, 0.755, 0.8157], ["Al", 0.1375, 0.1409, 0.9477], ["O", 0.2332, 0.1876, 0.6971], ["O", 0.8513, 0.8842, 0.6966], ["Al", 0.473, 0.926, 0.8877], ["N", 0.6819, 0.3566, 0.6547], ["O", 0.0871, 0.8487, 0.7014], ["O", 0.3085, 0.8604, 0.7133], ["Al", 0.229, 0.6264, 0.8933], ["O", 0.0505, 0.5366, 0.9045], ["N", 0.1649, 0.0844, 0.9121], ["Al", 0.904, 0.1763, 0.867], ["O", 0.1481, 0.3426, 0.6552], ["O", 0.7291, 0.9174, 0.8118], ["O", 0.4051, 0.6774, 0.9603], ["Al", 0.7753, 0.6184, 0.8573], ["Al", 0.7343, 0.5683, 0.7899], ["O", 0.0626, 0.2471, 0.8484], ["O", 0.7961, 0.2428, 0.8608], ["Al", 0.1356, 0.1724, 0.8254], ["Al", 0.1626, 0.5084, 0.6665], ["O", 0.6805, 0.7221, 0.8532], ["Zr", 0.9246, 0.6073, 0.9209], ["O", 0.4422, 0.8948, 0.8174], ["N", 0.3918, 0.129, 0.8109], ["O", 0.0574, 0.8013, 0.9049], ["Al", 0.3558, 0.2932, 0.7228], ["O", 0.9866, 0.0415, 0.6537], ["O", 0.0251, 0.5284, 0.6508], ["O", 0.4059, 0.7066, 0.7404], ["O", 0.5185, 0.9824, 0.9627], ["O", 0.503, 0.4946, 0.6507], ["Al", 0.5169, 0.3482, 0.6651], ["Al", 0.5345, 0.8492, 0.9414], ["Zr", 0.0178, 0.9428, 0.8839], ["Zr", 0.6813, 0.1685, 0.6814], ["N", 0.336, 0.9517, 0.8696], ["O", 0.8322, 0.7546, 0.7958], ["O", 0.9822, 0.1859, 0.7067], ["Al", 0.0804, 0.3442, 0.7855], ["Al", 0.8336, 0.846, 0.9472], ["O", 0.857, 0.9893, 0.8645], ["Zr", 0.9554, 0.3321, 0.9324], ["N", 0.7812, 0.5207, 0.889]]}, "definitions": "The barrier for holes is the channel's valence edge less the insulator's, and that for electrons is the insulator's conduction edge less the channel's. By our own rule, the glass's valence edge passes over one filled level for every 20 anions, which in oxides usually puts it 0.2 to 0.7 eV under the highest, and with nitrogen can put it further. Its conduction edge passes over up to as many empty levels that are spread over fewer than ten atoms.", "notes_on_the_results": {"known_limit": "Against 12 measured cases on GaN and SiC, ten of this method's conduction edges were within about 0.8 eV, as often high as low. MgO's was about 3 eV too low, and that of an oxide of Al and Ti 1.5 eV too high. So a change in the barrier for electrons between insulators was no better than predicting none. "}, "run_times": ["r²SCAN and HSE06 on the channel's crystal (4 atoms): 11 s on 16 vCPUs (Intel Xeon).", "melt, quench and vibrations of the glass with PET-MAD, 6 runs (116 atoms): 2,374 to 2,609 s each on 4 vCPUs (AMD EPYC).", "r²SCAN relaxation of the glass in the DFT code, 6 runs (116 atoms): 86 to 431 s each on 16 vCPUs (AMD EPYC, Intel Xeon).", "levels of the glass in the DFT code, once with HSE06 and twice with dielectric-dependent PBE0, 6 runs (116 atoms): 149 to 804 s each on 16 vCPUs (AMD EPYC, Intel Xeon).", "melt and quench of the insulator on the channel with PET-MAD, 10 runs (303 atoms): 665 to 1,702 s each on 16 vCPUs (AMD EPYC, Intel Xeon).", "r²SCAN relaxation of the stack in the DFT code, 10 runs (393 atoms): 339 to 525 s each on 16 vCPUs (AMD EPYC, Intel Xeon)."]}